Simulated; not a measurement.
{"formula": "Ca6GaN5", "space_group": "P6_3/mcm", "property": "point defect", "of": {"defect": "interstitial Ga"}, "method": {"name": "HSE06 supercell at one k-point, with the atoms held where r²SCAN left them after a search in PBEsol, and corrected for its size", "program": "VASP 6.6.1, with our DFT code for the band gap and the permittivities, and pydefect 0.10.1 for the correction"}, "notes": ["Charges from +3 to +1 were calculated, in a supercell of 72 atoms whose images lie 10.9 Å apart. There, at one mean-value k-point, away from Γ, VASP relaxed eight defect structures with PBEsol, and then, with r²SCAN, the best at each charge that the defect held. A relaxation stops, often at its first step in the second functional, once it is predicted to gain under 4 meV more in the first or 8 meV in the second, and that gain is counted. One that runs out of steps may have up to 50 meV left. The size correction (after Kumagai and Oba) uses a static permittivity of 13.4 to 14.7 by axis.", "Only its likeliest places were calculated, so a lower one may have been missed. Only the nearest neighbours are listed, so longer bonds may be left out."], "caution": "Some of these results are doubtful; see the notes after them.", "values": {"host_band_gap_eV": 1.63, "stable_charges": null, "transition_levels": [{"charges": "+3/+1", "above_valence_band_eV": 0.77, "below_conduction_band_eV": 0.87}, {"charges": "+1/0", "above_valence_band_eV": null, "below_conduction_band_eV": null}]}, "structure": {"cell": {"a": 6.287, "c": 12.131}, "sites": [["Ca", "12k", 0.4099, 0, 0.1228], ["Ga", "2a", 0, 0, 0.25], ["N", "4d", "1/3", "2/3", 0], ["N", "6g", 0.7036, 0, 0.25]], "relaxed_in": "r²SCAN", "starting_structure": "a calculated one from the Materials Project"}, "ground_state": {"method": "r²SCAN", "program": "our DFT code", "energy_above_hull_meV_per_atom": 0, "magnetic_order": "none"}, "notes_on_the_results": {"notes": ["VASP then ran HSE06 on three of the defect's structures and on the perfect cell, with the atoms held. Those are the states that were stable in r²SCAN or might become so, and the hybrid hasn't tested any other charge. The valence-band top is the perfect cell's highest level, moved by r²SCAN's step from its k-point to the true top, and the gap of 1.6 eV is HSE06's by our DFT code.", "The study in r²SCAN has these doubts. No charge more negative than +1 was calculated. The defect may rearrange again to take more carriers, so which of those are stable isn't known. The hybrid ran only on its structures, so a level beside a charge of 0 isn't settled here either.", "As the Fermi level rises through the gap, the defect's charge seems to go from +3 to +1, then 0. (+3/+1) lies 0.77 eV above the valence-band top and 0.87 eV below the conduction-band bottom. It takes more than one electron at once, but there the charge +2 lies 0.07 eV higher, so near that a negative U isn't shown. (+1/0) is shallow: no supercell had that charge, and a hydrogen-like model with a calculated band mass of 0.39 free-electron masses binds it by roughly 0.026 eV. No negative state was found to be stable in the gap.", "Counting from the valence-band top, the study from r²SCAN's energies, in the same gap, has (+3/+1) at 0.74 eV; (+1/0) shallow, about 0.026 eV from the conduction-band bottom by a hydrogen-like model. Not all of that study's levels are settled.", "At a charge of +3, it has 3 N at 1.87 to 1.90 Å, and one Ca atom has moved 1.6 Å away from it. At a charge of +1, it has 3 N at 2.18 to 2.26 Å and 1 Ca at 2.60 Å.", "No run was made at a charge of 0, so a deeper state there isn't ruled out. No run was made at a negative charge, since the search stops where PBEsol shows no level of the defect's own for more electrons, so such a state isn't ruled out. No search was made for a distortion that traps its electron on the host's atoms, and one so light is taken to stay free.", "The remaining notes are on the crystal's structure and ground state.", "At its size, the gap in r²SCAN is typically 20 to 40% too narrow, by our tests, and can be under half the real one."], "on_the_method": {"known_error": "This sort of defect wasn't checked systematically, but donors' levels deeper than 0.1 eV were 0.3 eV from measured ones on average, and anion vacancies' 0.5 eV."}}, "run_times": {"this_property": ["Our DFT code, r²SCAN single point (24 atoms, 32 k-points): 11 s on 4 vCPUs (AMD EPYC).", "Our DFT code, HSE06 single point with band energies (24 atoms, 75 k-points, bands at 1 k-point): 2.5 min on 16 vCPUs (AMD EPYC).", "Our DFT code, r²SCAN single point with band energies (24 atoms, 75 k-points, bands at 4 k-points): 15 s on 4 vCPUs (AMD EPYC).", "Our DFT code, r²SCAN DFPT Γ-point phonons, permittivity and Born charges with their ground state (24 atoms, 75 k-points, further k-points of its own for the field's response): 82 s on 16 vCPUs (AMD EPYC).", "pydefect, finite-size charge corrections, 14 runs: 2 to 3 s each on 4 vCPUs (AMD EPYC), summing to 32 s.", "Its runs, timed or not, include those on the perfect crystal, and the semilocal search for the defect's structures."]}}